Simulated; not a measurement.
{"formula": "LaMg2Ag", "space_group": "Cmcm", "property": "optical response and colour of a metal", "method": {"name": "r²SCAN", "program": "dft", "known_error": "In our tests on 21 metals, its reflectance near 633 nm missed the measured one by 4 percentage points in the median, but by 19 to 28 in copper, TiN and AuAl₂, and in an earlier test by 38 in VN."}, "notes": ["The spectrum is that of independent particles, without local fields or spin–orbit coupling. The free electrons' damping isn't calculated, but taken as 0.1 eV. The transitions between bands are smeared by 0.1 eV, and their lifetimes, which would smooth peaks and dips, are left out.", "A reflectance is a flat surface's at normal incidence, and the colour is that of its mirror reflection in daylight. They and ε are means over polarisations. The film is free-standing and has that mean ε, and the sunlight is AM1.5G. The sphere is far smaller than the wavelength, and a value for a range is a mean over photon energy.", "r²SCAN puts the filled d bands of Ag too high, so any transitions from them begin too low, in a true metal by some tenths of an eV. r²SCAN misplaces the f levels of La, so the transitions from or to them are unreliable.", "The lowest plasmon is taken as the first energy at which ε₁ rises through zero with an ε₂ under 2, or under 5 if that zero is sharp. The strongest peak of energy loss can lie far higher. Over 8 eV ε₁ often grazes zero, so the plasmon can be many eV wide, and another zero could have counted. Its energy hasn't been tested against measurement."], "values": {"unscreened_plasma_energy_of_free_electrons_eV": 3.37, "least_unscreened_plasma_energy_over_polarisations_eV": 3.05, "polarisation_of_plasmon_and_onset": "along a", "lowest_plasmon_eV": 10.69, "interband_onset_eV": null, "reflectance_percent": {"450 nm": 68, "550 nm": 69, "633 nm": 69, "650 nm": 69}, "permittivity_at_633_nm": {"ε1": -13, "ε2": 21}, "interband_ε2": {"0.5 eV": 63, "0.75 eV": 43, "1 eV": 32, "1.25 eV": 32, "1.5 eV": 37, "2 eV": 19, "3 eV": 5.3, "5 eV": 4.3}, "plasmonic_quality_−ε1/ε2_at_633_nm": 0.63, "colour_CIELAB": {"L*": 86, "a*": 0, "b*": 1, "C*": 1}, "sunlight_absorbed_by_an_opaque_piece_percent": 34, "daylight_through_a_10_nm_film_percent": 25, "width_of_hyperbolic_range_eV": 0.0, "absorption_of_a_small_sphere_in_water_um2_per_um3": {"400 to 700 nm": 23, "700 to 1350 nm": 4.2}, "mean_interband_ε2_from_800_to_2500_nm": 39}, "structure": {"cell": {"a": 4.671, "b": 10.604, "c": 8.183}, "sites": [["La", "4c", 0, 0.0591, 0.25], ["Mg", "8f", 0, 0.3514, 0.0558], ["Ag", "4c", 0, 0.7714, 0.25]], "relaxed_in": "r²SCAN", "starting_structure": "a calculated one from the Alexandria database"}, "ground_state": {"method": "r²SCAN", "program": "dft", "energy_above_hull_meV_per_atom": 0, "magnetic_order": "none"}, "notes_on_the_results": {"notes": ["The free electrons' plasma energy is 3.37 eV (3.9 along a, 3.1 along b and 3.1 along c). The plasmon is given for light polarised along a, where the crystal conducts best. That polarisation's ε₁ first rises through zero at 3.45 eV, but with an ε₂ of 4.4 that is too damped to count as a plasmon. With such a loss a zero counts only if its width is under a fifth of its energy, and this one's width is 1.24 eV. The lowest zero that is sharp, or has little loss, is the plasmon at 10.69 eV.", "Up to 8 eV, the mean ε₂ of the transitions between bands has a local peak of 6.3 at 4.1 eV. For light polarised along a, the ε₂ of the transitions between bands is already over 1 at 0.3 eV, the lowest energy that is looked at, so no onset is given. A clear window, in which it stays under 1 just above the plasmon, is looked for only where the plasmon lies under 5 eV.", "At 633 nm, depending on the polarisation, it reflects 68% along a, 71% along b and 67% along c, a contrast of 4 points.", "The absorption of a small sphere of it in water has no strong, clear peak between 0.5 and 5 eV, but rises to 111 μm² per μm³ by 5 eV. The sphere's plasmon needs ε₁ near −3.5 and a small ε₂.", "From 0.38 eV to 1.47 eV, ε₁ is negative for one polarisation and positive for another, and that is the widest of several such stretches. But to count as hyperbolic it has to be larger in size than ε₂ in both, and no such range is 0.05 eV wide. Within that stretch it comes nearest at 0.49 eV, where ε is −35 + 92i along a, 23 + 60i along b and −16 + 63i along c."]}, "run_times": {"this_property": ["r²SCAN single point with independent-particle optics (8 atoms, 288 k-points, 81 empty bands, k·p interpolation between the k-points): 25 min on 4 vCPUs (AMD EPYC)."]}}